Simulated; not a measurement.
{"formula": "Li6Sb2S7", "space_group": "C2/m", "property": "plasma frequency and Fermi velocity", "method": {"name": "r²SCAN", "program": "The DFT code and BoltzTraP2 26.3.1", "known_error": "In our tests on 28 metals, its plasma frequencies missed the measured ones by 13% in the median and were mostly too high, most of all in the magnets Fe and FeSn, at 1.7 and 2.6 times the measured."}, "notes": ["BoltzTraP2 interpolated the bands from 1459 irreducible k-points. The sums over the Fermi surface are at 300 K, without spin–orbit coupling. The plasma frequency is Drude's, unscreened. All electrons are taken to have one mean free path λ, which isn't calculated. Correlations that make electrons heavier are left out."], "caution": "Some of these results are doubtful; see the notes after them.", "structure": {"cell": {"a": 12.664, "b": 7.545, "c": 6.478, "beta": 109.83}, "sites": [["Li", "4i", 0.3493, 0, 0.2494], ["Li", "8j", 0.1406, 0.2197, 0.2733], ["Sb", "4i", 0.1275, 0, 0.7474], ["S", "2a", 0, 0, 0], ["S", "4e", 0.25, 0.25, 0], ["S", "4h", 0, 0.2398, 0.5], ["S", "4i", 0.2608, 0, 0.5425]], "relaxed_in": "r²SCAN", "starting_structure": "a calculated one from the Alexandria database"}, "values": {"plasma_frequency_eV": 1.44, "rms_fermi_velocity_1e5_m_per_s": 5.12, "resistivity_times_mean_free_path_1e-16_ohm_m2": 124, "lowest_plasma_frequency_eV": 0.8, "highest_plasma_frequency_eV": 2.16, "resistivity_times_mean_free_path_along_best_axis_1e-16_ohm_m2": 57.2, "resistivity_times_mean_free_path_along_worst_axis_1e-16_ohm_m2": 358}, "ground_state": {"method": "r²SCAN", "program": "dft", "energy_above_hull_meV_per_atom": 66, "magnetic_order": "none"}, "notes_on_the_results": {"notes": ["The plasma frequency is 2.16 eV along a, 0.94 along b and 0.80 normal to the ab plane, with a root mean square of 1.44. On their own k-mesh, these sums have 0.059 states per eV and atom at the Fermi level.", "The resistivity times λ is 57.2 × 10⁻¹⁶ Ω m² along a, 259 along b and 358 normal to the ab plane, with a harmonic mean of 124.", "In this method it has few carriers, whose number rests on a slight overlap of the bands, so these figures are only rough."]}, "run_times": {"this_property": ["r²SCAN single point with band energies, 7 runs (15 atoms, 180 k-points): from 11 s (bands at 76 k-points) to 44 s (bands at 1,459 k-points) on 16 vCPUs (Intel Xeon), summing to 2.4 min.", "BoltzTraP2, band interpolation and Boltzmann transport, 4 runs (15 atoms, 2 bands): from 2 s (230 irreducible k-points) to 13 s (1,459 irreducible k-points) on 4 vCPUs (AMD EPYC), summing to 22 s.", "Together these used 40 vCPU-minutes."]}}